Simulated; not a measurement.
{"title": "A matched pair for the selective deposition of Mo: MoO₂Cl₂, with hexyne as the inhibitor, on Mo(110) and on TiO₂", "precursor": "MoO₂Cl₂ [dichlorodioxomolybdenum]", "inhibitor": "hexyne [3-hexyne]", "co-reactant": "H₂ [hydrogen]", "series": ["Selective deposition: MoO₂Cl₂ [dichlorodioxomolybdenum], after each inhibitor, on two surfaces. The first is bare Mo(110), and the second is amorphous TiO₂ with 4.1 OH per nm²", "Selective deposition: MoO₂Cl₂ [dichlorodioxomolybdenum], after hexyne [3-hexyne], on two surfaces. The first is bare Mo(110), and the second is each member in turn"], "method": "Plane-wave PAW DFT, on periodic slabs. Learned potentials quenched any glass and proposed the poses and paths, and r²SCAN+rVV10 refined the lowest, so it gives the structures, bond lengths and charges. The other functionals' energies are single points on those structures, with hybrids only where the slab has a gap. A lower pose or path may exist, and only a few sorts of first reaction were searched. On a layer those were up to three sorts at what is left of the surface, and one attack on the inhibitor.", "known_errors": "Such calculations failed our test of whether they predict a measured selectivity. A kinetic rule, which we fixed beforehand, turned their energies into a call of growth on one surface, on the other, or with no selectivity. It was right for 22 of 50 published cases (44%), where always saying “no selectivity” is right for 25. Of the 25 selective cases it got 6 and had 3 backwards, and it called 9 of the other 25 selective. Where all the functionals agreed it was right for 19 of 38. On 24 further cases it got 11, as does that same guess. This tests the slabs, the energies and that rule together, and says nothing of any one energy's accuracy. The simpler comparisons of rates that are given here weren't tested themselves, and neither they nor the methods' agreement should be read as a forecast of whether or where a film grows. Each surface is one small, ideal patch, which is taken to stay as it is. A rate is that of the most reactive site that was found, however scarce, so a face with few such sites can seem as reactive as one with many. Steps, grain boundaries, dirt, later reactions, the precursor's decomposition in the gas and the growth of nuclei are left out, so a ratio of first steps' rates isn't a film's selectivity. This method's transition states missed our check against measurements: r²SCAN+rVV10 put 18 of 19, mostly of small molecules on silicon and metals, lower against the gas than experiments do, and was off by 0.38 eV on average (76% of their mean size, or 3.7 decades in a rate at 250 °C), and rev-vdW-DF2 by 0.30 eV (59%). A second check judged r²SCAN+rVV10's mean errors by pass marks that we fixed beforehand. Its measurements are mostly of small molecules, and its desorptions mostly of weakly bound ones, near 200 K. The 55 free-energy barriers to desorption from metals were 22% off, mostly too high, which passes, but is no better than guessing one value for all (rev-vdW-DF2 was 30% off, mostly too low, and misses). Without Au and Ag r²SCAN+rVV10's error is 32%, which would miss. The 31 on bare oxides and graphite were 18% off, which passes (rev-vdW-DF2 was 29% off, and misses). The 20 prefactors of desorption were 1.5 decades off, mostly too high, which only just passes, but is no better than guessing one value for all. The 16 free-energy barriers to a first reaction on metals were 26% off, mostly too low, which misses (rev-vdW-DF2 was 26% off, mostly too low, and misses). The 14 free-energy barriers to a layer's decomposition on metals were 51% off, mostly too high, which misses, and is no better than guessing one value for all (rev-vdW-DF2 was 50% off, and misses). The worst was four times too high, in a perfect layer that left its fragments no free site, and 3 more layers gave no value. The 10 chances that a precursor reacts at a collision were 4.2 decades off, too high in 8, which misses, and is no better than guessing one value for all (rev-vdW-DF2 was 4.0 decades off, too high in 8, and misses). About half of those references are our estimates from the dose that saturates a face, whereas the calculation is for its best site. The 12 chances that H₂ or CH₄ reacts at a collision with a metal were 1.6 decades off, too high in 12, which passes (rev-vdW-DF2 was 1.0 decades off, too high in 10, and passes). The 43 full layers' densities were 27% off, which misses. On metals the outcome was right for 42 of 43 molecules that react on heating, and 18 of 27 that leave whole, which misses. Another 5 of its slowest cases hadn't ended. No rate was checked for a precursor of Mo, Ru or Hf, on a native oxide, or for any precursor on a layer.", "definitions": "Energies are electronic ones, in eV, with no zero-point term. A binding energy, a top and a reaction energy count from the surface and the molecule apart, and are negative where they lie lower. A reaction's top is its highest saddle, or what stands in for one, and its products may lie higher still. Its barrier is that top above the whole molecule's bound state, as it's given. No barrier was searched between that state and the gas or a path's start, so the desorption barrier is taken as the binding's size. A reaction's values are those of the site where its path was followed, and its product may lie lower at another. A table of the fastest reaction's rates takes each method's own fastest at each temperature. But on a layer each reaction's way in from the gas was followed too, and gives the top where it's the harder step. A layer's loss counts from the intact layer, with any co-reactant apart. It's that of one of the better-held molecules, so a weaker one may go sooner, and the last ones later. A method that has no value for it is given r²SCAN+rVV10's in the fates. Those and the uptakes are a freshly dosed layer's, before any co-reactant. A star marks what is bound to the surface, and ·H a molecule or ligand that has taken up a hydrogen.", "rates": {"about": "Rates are by transition-state theory, from each named method's energies on r²SCAN+rVV10's structures, with a value for each temperature. The spread is the range of the methods' logarithms. rev-vdW-DF2 and optB88-vdW are close kin, so their agreement shows little. Gases are ideal, with their translation, rigid rotation, symmetry number and spin. Calculated vibrations are r²SCAN+rVV10's harmonic ones, of the whole molecule and of the surface's light atoms that it engages. A small imaginary one counts as real, and any under 50 cm⁻¹ is raised to that. Vibrations from the clean face are r²SCAN+rVV10's harmonic ones for the same sort of state without the inhibitor, so they leave out any entropy that crowding takes. Estimated vibrations come from a rule of ours, which turns a gas's rigid motions into soft vibrations and is fitted to calculated ones, so their prefactors are only typical ones. On 919 calculated states, most of them outside that fit, it misses the free energy's thermal part by 12% on average (about 13-fold in a rate at 280 °C), and by far more with bulky ligands, so it's shifted to match a like calculated state where there is one. Every site is taken to cover 0.2 nm², to match the calculated one, to ignore its neighbours and to trap each molecule that strikes it while it's empty. Desorption follows from that by detailed balance. “At once” marks a constant over kT/h, about 10¹³ s⁻¹, where this theory fails and no spread is given. A reaction's rate is how fast an unreacted site is converted for good, if that were its only reaction. A product can fall back until its by-product leaves, or until a further step uses it up, which is assumed to take a second. Only the time that a site spends unreacted is counted, so a rate can exceed that step's. A reaction with no barrier, whose product lies below the bound molecule, is taken straight from the gas, with no wait as that molecule, so its rate is an upper limit. A layer's group that leaves as a molecule counts as lost only once it's in the gas. An H atom that splits off an arriving molecule on a metal is assumed not to return. The rate includes the wait for a molecule, so it can't exceed the collisions, and methods that all reach that limit may still differ on the barrier. Tunnelling, other conformers and a weakly bound molecule's free gliding are left out, so the spread isn't the whole error. These are single steps on an ideal face, and not rates of growth.", "celsius": [250, 400, 550], "pressures_Pa": {"precursor": 10, "inhibitor": 100, "co-reactant": 100}}, "surfaces": {"Mo(110)": {"is": "bare Mo(110)", "work_function_eV": {"r²SCAN+rVV10": 4.74}}, "TiO₂": {"is": "amorphous TiO₂ with 4.1 OH per nm²", "note": "This is one patch of 1.5 nm² of one glass, whose sites differ from each other and from other patches'. It has a hollow about 5 Å deep. In r²SCAN+rVV10 its three water molecules gain 1.35, 1.05 and 0.44 eV in turn, so the last is too weakly bound to stay even in moist air, and the second would probably desorb in a hot, dry reactor.", "slab's_band_edges_from_the_vacuum_eV": {"r²SCAN+rVV10": {"highest_filled": -7.82, "lowest_empty": -4.6}, "HSE06-D3(BJ)": {"highest_filled": -8.55, "lowest_empty": -4.15}}}}, "precursor_on_the_clean_surfaces": {"Mo(110)": {"cell": "1.12 nm², 64 atoms before the gas, 3×3 k-points and 540 eV", "doubts": ["Some of these results are doubtful; see the notes after them."], "whole_molecule": {"shortest_distances_Å": {"its Mo to the face's Mo": 2.39, "its O to the face's Mo": 1.91, "its Cl to the face's Mo": 2.51}, "its_most_stretched_bond": "Mo–Cl, by 27%", "bader_charge_of_the_bound_molecule_e": -2.42, "binding_energy_eV": {"r²SCAN+rVV10": -5.06, "rev-vdW-DF2": -4.54, "optB88-vdW": -4.52, "spread": "0.54 eV (11%)"}, "vibrations": "calculated", "desorption": {"log10_prefactor_per_second_at_400_C": 17.6, "log10_rate_constant_per_second": {"r²SCAN+rVV10": [-30.1, -19.5, -12.7], "rev-vdW-DF2": [-25.1, -15.5, -9.5], "optB88-vdW": [-24.9, -15.4, -9.4], "spread": [5.2, 4.1, 3.3]}}}, "fastest_reaction_by_r²SCAN+rVV10_at_400_C": {"equation": "MoO₂Cl₂ → MoO₂Cl* + Cl*", "doubts": ["Some of these results are doubtful; see the notes after them."], "sort": "scission of its Mo–Cl bond", "bader_charge_of_the_gas's_atoms_at_its_end_e": -2.71, "reaction_energy_eV": {"r²SCAN+rVV10": -5.98, "rev-vdW-DF2": -5.35, "optB88-vdW": -5.3, "spread": "0.68 eV (11%)"}, "vibrations": "calculated", "notes_on_the_results": {"doubts": ["No barrier was found on the path to its product, so its rate is an upper limit.", "Its reaction energy is that of a lower form of the product, to which no way was calculated."]}}, "other_reactions": [{"equation": "MoO₂Cl₂ → MoOCl* + O* + Cl*, in which further bonds part too", "doubts": ["Some of these results are doubtful; see the notes after them."], "r²SCAN+rVV10": {"reaction_energy_eV": -6.15}, "notes_on_the_results": {"doubts": ["Another proposed path, which might be lower, came to nothing in DFT.", "One of its bonds parts where no saddle was located, so its saddle is that of another stage.", "Bonds other than its own changed too, and the energies include that."]}}], "notes_on_the_results": {"doubts": ["The bound molecule has a bond far longer than in the gas (Mo–Cl, by 27%), so it's only loosely called whole.", "The single point of the bound molecule has a force of 0.18 eV/Å, where the run that made its structure had 0.02. That run had no spin, and the single point has moments."]}}, "TiO₂": {"cell": "1.46 nm², 117 atoms before the gas, 1×1 k-points and 540 eV", "doubts": ["Some of these results are doubtful; see the notes after them."], "whole_molecule": {"shortest_distances_Å": {"its O to the face's Ti": 2.08, "its Mo to the face's O": 2.14}, "its_most_stretched_bond": "Mo–Cl, by 5%", "bader_charge_of_the_bound_molecule_e": -0.06, "binding_energy_eV": {"r²SCAN+rVV10": -1.39, "rev-vdW-DF2": -1.07, "optB88-vdW": -1.27, "HSE06-D3(BJ)": -1.42, "ωB97M-V": -1.32, "spread": "0.35 eV (25%)"}, "vibrations": "calculated", "desorption": {"log10_prefactor_per_second_at_400_C": 18.2, "log10_rate_constant_per_second": {"r²SCAN+rVV10": [6.3, 9.0, 10.6], "rev-vdW-DF2": [9.3, 11.3, 12.6], "optB88-vdW": [7.5, 9.9, 11.4], "HSE06-D3(BJ)": [5.9, 8.7, 10.4], "ωB97M-V": [7.0, 9.5, 11.1], "spread": [3.4, 2.6, 2.2]}}}, "fastest_reaction_by_r²SCAN+rVV10_at_400_C": {"equation": "O–H* + MoO₂Cl₂ → O–MoO₂Cl* + HCl", "doubts": ["Some of these results are doubtful; see the notes after them."], "sort": "exchange of its Cl with the face's O–H", "lengths_at_its_top_Å": {"O–H, parting": 1.35, "H–Cl, forming": 1.45, "Mo–O, forming": 2.04}, "reaction_energy_with_the_by_product_in_the_gas_eV": {"r²SCAN+rVV10": -0.6, "rev-vdW-DF2": -0.46, "optB88-vdW": -0.55, "HSE06-D3(BJ)": -0.85, "ωB97M-V": -0.67, "spread": "0.39 eV (65%)"}, "desorption_barrier_of_the_by_product_eV": {"r²SCAN+rVV10": 0.47, "rev-vdW-DF2": 0.38, "optB88-vdW": 0.49, "HSE06-D3(BJ)": 0.45, "ωB97M-V": 0.45, "spread": "0.11 eV (23%)"}, "vibrations": "calculated", "log10_prefactor_per_second_at_400_C": 13.6, "notes_on_the_results": {"doubts": ["One of its bonds parts where no saddle was located, so its saddle is that of another stage."]}}, "other_reactions": [{"equation": "MoO₂Cl₂ → MoO₂Cl* + Cl*", "r²SCAN+rVV10": {"reaction_energy_eV": -1.14}, "notes_on_the_results": {"doubts": ["At 400 °C its product mostly falls back."]}}, {"equation": "O–H* + MoO₂Cl₂ → O–MoOCl₂(OH)*", "r²SCAN+rVV10": {"reaction_energy_eV": -1.22}, "notes_on_the_results": {"doubts": ["At 400 °C its product mostly falls back.", "A path with a saddle 0.38 eV lower was passed over, for its poorer product or its other stages."]}}], "notes_on_the_results": {"doubts": ["D3's coefficients for Mo switch near these structures, by a step of about 0.09 eV for each such atom, so HSE06-D3(BJ)'s values are less sure."]}}}, "inhibitor_on_the_clean_surfaces": {"Mo(110)": {"cell": "1.12 nm², 64 atoms before the gas, 3×3 k-points and 510 eV", "whole_molecule": {"shortest_distances_Å": {"its C to the face's Mo": 2.14}, "its_most_stretched_bond": "C–C, by 17%", "bader_charge_of_the_bound_molecule_e": -1.14, "binding_energy_eV": {"r²SCAN+rVV10": -4.51, "rev-vdW-DF2": -4.14, "optB88-vdW": -4.0, "spread": "0.51 eV (11%)"}, "vibrations": "calculated", "desorption": {"log10_prefactor_per_second_at_400_C": 18.6, "log10_rate_constant_per_second": {"r²SCAN+rVV10": [-24.5, -14.9, -8.8], "rev-vdW-DF2": [-20.9, -12.1, -6.5], "optB88-vdW": [-19.6, -11.0, -5.7], "spread": [4.9, 3.9, 3.1]}}}, "fastest_reaction_by_r²SCAN+rVV10_at_400_C": {"equation": "hexyne → C₆H₉* + H*, by C–H scission", "doubts": ["Some of these results are doubtful; see the notes after them."], "sort": "scission of one of its C–H bonds", "lengths_at_its_top_Å": {"C–H, parting": 1.64}, "bader_charge_of_the_gas's_atoms_at_its_end_e": -1.77, "vibrations": "calculated", "log10_prefactor_per_second_at_400_C": 13.3, "notes_on_the_results": {"doubts": ["By r²SCAN+rVV10 at 400 °C its H could return within a second, so its rate holds only if that H is carried off.", "Its reaction energy is that of a lower form of the product, to which no way was calculated."]}}}}, "inhibitor_layers": {"Mo(110)": {"form": "a layer of C₆H₉ from hexyne, held by C–Mo bonds (hexyne → C₆H₉* + ½ H₂)", "molecules_in_the_cell": 5, "molecules_per_nm2": 3.3, "height_Å": 4.7, "bonds_to_the_face": {"C–Mo": {"for_each_molecule": 7.2, "mean_Å": 2.26}}, "share_of_the_face_hidden_from_above": 0.96, "widest_opening_from_above_Å": 0.9, "widest_opening_with_one_missing_Å": 2.6, "energy_of_adding_the_first_eV": {"r²SCAN+rVV10": -3.76, "rev-vdW-DF2": -3.53, "optB88-vdW": -3.39, "spread": "0.37 eV (10%)"}, "loss_by_H₂": {"equation": "C₆H₉* + H₂ → hexyne + H*", "doubts": ["Some of these results are doubtful; see the notes after them."], "note": "In r²SCAN+rVV10 its top is crossed far faster than this, and the rate is set by the escape of what leaves.", "reaction_energy_with_the_by_product_adsorbed_eV": {"r²SCAN+rVV10": -1.22, "rev-vdW-DF2": -1.0, "optB88-vdW": -1.0, "spread": "0.22 eV (18%)"}, "reaction_energy_with_the_by_product_in_the_gas_eV": {"r²SCAN+rVV10": 1.8, "rev-vdW-DF2": 1.67, "optB88-vdW": 1.59, "spread": "0.21 eV (12%)"}, "vibrations": "calculated", "log10_rate_per_molecule_per_second": {"r²SCAN+rVV10": [-10.0, -4.3, -1.7], "rev-vdW-DF2": [-7.2, -3.3, -0.9], "optB88-vdW": [-6.4, -2.7, -0.4], "spread": [3.6, 1.6, 1.3]}, "notes_on_the_results": {"doubts": ["One of its bonds parts where no saddle was located, so its saddle is that of another stage.", "Its saddle is very loose, or another motion's.", "The layer is crowded, in that its weakest molecule gains 1.1 eV less than a lone one in r²SCAN+rVV10. Any one molecule's loss can relieve that, so a fast loss may only thin the layer."]}}}, "TiO₂": {"form": "a layer of C₆H₁₁ from hexyne, held by C–O bonds, in place of some of the face's H (hexyne + H* → C₆H₁₁*)", "molecules_in_the_cell": 4, "molecules_per_nm2": 2.7, "height_Å": 3.6, "bonds_to_the_face": {"C–O": {"for_each_molecule": 1.0, "mean_Å": 1.36}, "C–Ti": {"for_each_molecule": 0.5, "mean_Å": 2.56}}, "share_of_the_face_hidden_from_above": 0.89, "widest_opening_from_above_Å": 1.6, "widest_opening_with_one_missing_Å": 5.2, "face's_protons_left_in_the_cell": {"O–H": 2}, "energy_of_adding_the_first_eV": {"r²SCAN+rVV10": -1.95, "rev-vdW-DF2": -1.87, "optB88-vdW": -2.06, "HSE06-D3(BJ)": -2.12, "ωB97M-V": -1.82, "spread": "0.30 eV (15%)"}, "loss_by_heat": {"equation": "C₆H₁₁O* + H* → C₆H₁₂O", "doubts": ["The C₆H₁₂O that leaves is the enol. The ketone wasn't searched, and may leave sooner.", "Some of these results are doubtful; see the notes after them."], "note": "In r²SCAN+rVV10 its top is crossed far faster than this, and the rate is set by the escape of what leaves.", "reaction_energy_with_the_by_product_adsorbed_eV": {"r²SCAN+rVV10": 0.69, "rev-vdW-DF2": 0.69, "optB88-vdW": 0.66, "HSE06-D3(BJ)": 0.75, "ωB97M-V": 0.62, "spread": "0.13 eV (19%)"}, "reaction_energy_with_the_by_product_in_the_gas_eV": {"r²SCAN+rVV10": 2.08, "rev-vdW-DF2": 1.93, "optB88-vdW": 2.29, "HSE06-D3(BJ)": 2.23, "ωB97M-V": 2.22, "spread": "0.36 eV (17%)"}, "vibrations": "calculated", "log10_rate_per_molecule_per_second": {"r²SCAN+rVV10": [-0.1, 4.1, 6.8], "rev-vdW-DF2": [1.3, 5.2, 7.7], "optB88-vdW": [-2.2, 2.6, 5.5], "HSE06-D3(BJ)": [-1.6, 3.0, 5.8], "ωB97M-V": [-1.5, 3.1, 5.9], "spread": [3.5, 2.6, 2.2]}, "notes_on_the_results": {"doubts": ["The step C₆H₁₁O* + H* → C₆H₁₂O uses up a cell's 2 remaining acidic H, so by itself it can take at most 2 of its 4 molecules, and only thins the layer.", "The layer is crowded, in that its weakest molecule gains 0.5 eV less than a lone one in r²SCAN+rVV10. Any one molecule's loss can relieve that, so a fast loss may only thin the layer."]}}, "loss_by_H₂": {"equation": "C₆H₁₁O* + H₂ → C₆H₁₂O + H*", "doubts": ["The C₆H₁₂O that leaves is the enol. The ketone wasn't searched, and may leave sooner.", "Some of these results are doubtful; see the notes after them."], "reaction_energy_with_the_by_product_in_the_gas_eV": {"r²SCAN+rVV10": 2.09, "rev-vdW-DF2": 2.06, "optB88-vdW": 2.37, "HSE06-D3(BJ)": 2.08, "ωB97M-V": 1.98, "spread": "0.39 eV (19%)"}, "vibrations": "calculated", "log10_rate_per_molecule_per_second": {"r²SCAN+rVV10": [-12.1, -8.0, -5.8], "rev-vdW-DF2": [-12.0, -8.3, -6.2], "optB88-vdW": [-14.8, -9.6, -6.7], "HSE06-D3(BJ)": [-12.0, -8.1, -5.9], "spread": [2.8, 1.6, 0.9]}, "notes_on_the_results": {"doubts": ["The layer is crowded, in that its weakest molecule gains 0.5 eV less than a lone one in r²SCAN+rVV10. Any one molecule's loss can relieve that, so a fast loss may only thin the layer."]}}}}, "precursor_on_a_full_layer": {"Mo(110)": {"doubts": ["Some of these results are doubtful; see the notes after them."], "not_searched": ["No attack on the inhibitor was searched, since none of the usual sorts suits it and this precursor."], "whole_molecule": {"shortest_distances_Å": {"its O to an inhibitor's H": 2.4}, "height_of_its_Mo_above_the_undisturbed_layer's_highest_heavy_atom_Å": 2.0, "bader_charge_of_the_bound_molecule_e": -0.43, "binding_energy_eV": {"r²SCAN+rVV10": -0.68, "rev-vdW-DF2": -0.56, "optB88-vdW": -0.74, "spread": "0.18 eV (26%)"}, "vibrations": "estimated", "desorption": {"log10_prefactor_per_second_at_400_C": 16.4, "log10_rate_constant_per_second": {"r²SCAN+rVV10": [11.3, 12.4, 13.1], "rev-vdW-DF2": [12.4, "at once", "at once"], "optB88-vdW": [10.7, 12.0, 12.8], "spread": [1.7, null, null]}}}, "notes_on_the_results": {"doubts": ["The bound precursor is partly or wholly an ion, with no bond to the face or the layer. Such ions repel, so this binding holds only for about one to a cell, and doesn't show that they would fill the sites. No hybrid checked that transfer of charge, which semilocal functionals tend to overstate."]}}, "TiO₂": {"note": "These take the layer as given, though r²SCAN+rVV10 doesn't show it to stay at 250 or 400 or 550 °C.", "cell": "1.46 nm², with 181 atoms in the slab and its layer, 1×1 k-points and a cutoff of 540 eV", "not_searched": ["The clean face's reaction O–H* + MoO₂Cl₂ → O–MoOCl₂(OH)* wasn't searched here.", "The clean face's reaction MoO₂Cl₂ → MoO₂Cl* + Cl* wasn't searched here."], "whole_molecule": {"shortest_distances_Å": {"its Cl to the face's Ti": 2.82, "its Mo to an inhibitor's C": 2.34}, "height_of_its_Mo_above_the_undisturbed_layer's_highest_heavy_atom_Å": -0.6, "bader_charge_of_the_bound_molecule_e": -0.37, "binding_energy_eV": {"r²SCAN+rVV10": -0.75, "rev-vdW-DF2": -0.54, "optB88-vdW": -0.69, "HSE06-D3(BJ)": -0.8, "spread": "0.26 eV (35%)"}, "vibrations": "estimated", "desorption": {"log10_prefactor_per_second_at_400_C": 17.4, "log10_rate_constant_per_second": {"r²SCAN+rVV10": [10.2, 11.8, 12.8], "rev-vdW-DF2": [12.3, "at once", "at once"], "optB88-vdW": [10.8, 12.3, 13.2], "HSE06-D3(BJ)": [9.7, 11.4, 12.5], "spread": [2.6, null, null]}}}, "other_reactions": [{"equation": "O–[C₆H₁₁]* + MoO₂Cl₂ → O–MoOCl₂(O[C₆H₁₁])*, where the inhibitor's group is in square brackets", "doubts": ["Some of these results are doubtful; see the notes after them."], "r²SCAN+rVV10": {"reaction_energy_eV": -0.59}, "notes_on_the_results": {"doubts": ["At 400 °C its product mostly falls back.", "Its saddle wasn't followed down to the reactants and the products."]}}]}}, "precursor_on_a_layer_with_one_molecule_missing": {"Mo(110)": {"not_searched": ["No further reaction was searched, since in the learned potential the precursor reacts freely with the face itself."], "whole_molecule": {"shortest_distances_Å": {"its Mo to the face's Mo": 2.53}, "height_of_its_Mo_above_the_undisturbed_layer's_highest_heavy_atom_Å": -1.8, "bader_charge_of_the_bound_molecule_e": -2.28, "binding_energy_eV": {"r²SCAN+rVV10": -4.7, "rev-vdW-DF2": -4.09, "optB88-vdW": -4.1, "spread": "0.61 eV (13%)"}, "vibrations": "estimated", "desorption": {"log10_prefactor_per_second_at_400_C": 18.2, "log10_rate_constant_per_second": {"r²SCAN+rVV10": [-26.1, -16.2, -10.0], "rev-vdW-DF2": [-20.2, -11.6, -6.2], "optB88-vdW": [-20.2, -11.6, -6.2], "spread": [5.9, 4.6, 3.8]}}}, "fastest_reaction_by_r²SCAN+rVV10_at_400_C": {"equation": "MoO₂Cl₂ → MoO₂Cl* + Cl*", "doubts": ["Some of these results are doubtful; see the notes after them."], "sort": "scission of its Mo–Cl bond", "lengths_at_its_top_Å": {"Mo–Cl, parting": 2.94}, "reaction_energy_eV": {"r²SCAN+rVV10": -4.83, "rev-vdW-DF2": -4.15, "optB88-vdW": -4.07, "spread": "0.76 eV (16%)"}, "vibrations": "from the clean face and estimated", "log10_prefactor_per_second_at_400_C": 13.2, "notes_on_the_results": {"doubts": ["By r²SCAN+rVV10 at 400 °C its product mostly falls back, so its rate rests on the assumed further step, and would be higher if that is quicker, as when its parts move apart on the metal or one of them desorbs.", "Its saddle wasn't followed down to the reactants and the products.", "Other bonds changed too, or an inhibitor was pushed up, and the energies include that."]}}}, "TiO₂": {"note": "These take the layer as given, though r²SCAN+rVV10 doesn't show it to stay at 250 or 400 or 550 °C.", "cell": "1.46 nm², with 165 atoms in the slab and its layer, 1×1 k-points and a cutoff of 540 eV", "doubts": ["Some of these results are doubtful; see the notes after them."], "not_searched": ["The clean face's reaction O–H* + MoO₂Cl₂ → O–MoOCl₂(OH)* wasn't searched here.", "The clean face's reaction MoO₂Cl₂ → MoO₂Cl* + Cl* wasn't searched here."], "whole_molecule": {"shortest_distances_Å": {"its Mo to the face's O": 2.18, "its O to the face's Ti": 2.07}, "height_of_its_Mo_above_the_undisturbed_layer's_highest_heavy_atom_Å": -1.6, "bader_charge_of_the_bound_molecule_e": -0.1, "binding_energy_eV": {"r²SCAN+rVV10": -1.03, "rev-vdW-DF2": -0.73, "optB88-vdW": -0.99, "HSE06-D3(BJ)": -1.03, "spread": "0.30 eV (29%)"}, "vibrations": "estimated", "desorption": {"log10_prefactor_per_second_at_400_C": 17.6, "log10_rate_constant_per_second": {"r²SCAN+rVV10": [7.7, 9.9, 11.3], "rev-vdW-DF2": [10.6, 12.1, 13.1], "optB88-vdW": [8.1, 10.2, 11.6], "HSE06-D3(BJ)": [7.7, 9.9, 11.3], "spread": [2.9, 2.2, 1.8]}}}, "other_reactions": [{"equation": "O–[C₆H₁₁]* + MoO₂Cl₂ → O–MoOCl₂(O[C₆H₁₁])*, where the inhibitor's group is in square brackets", "r²SCAN+rVV10": {"reaction_energy_eV": -1.14}}, {"equation": "MoO₂Cl₂ → its products* (Mo–Cl parted)", "doubts": ["Some of these results are doubtful; see the notes after them."], "r²SCAN+rVV10": {"reaction_energy_eV": -1.42}, "notes_on_the_results": {"doubts": ["No barrier was found.", "At 400 °C its product mostly falls back.", "That nothing hinders its way from the gas is the learned potential's finding alone."]}}], "notes_on_the_results": {"doubts": ["Other bonds changed too, or an inhibitor was pushed up, and the energies include that."]}}}, "comparison": {"about": "These are calculated steps on ideal slabs, and no forecast of whether or where a film grows, even where the methods agree. A rule that we built on such steps called 22 of 50 published cases of selective deposition rightly (44%), where always saying “no selectivity” gets 25. What follows comes from the same states as the rates above. The precursor's uptake is how often an empty site gains it for at least a second. Where the bound molecule stays that long, every collision is assumed to count, less any that a calculated saddle before that state turns back. Otherwise it's the collisions times the chance of its likeliest reaction that leaves its central atom there. It has a range where a product can fall back or carry that atom off, or where the whole molecule, if it ignored its neighbours, would fill most sites but leaves within a second, as the further step that uses that state up takes a second or no time. Where r²SCAN+rVV10 has a by-product leave within that second, its calculated exit is the further step, and gives no range. By our own criterion the inhibitor stays where a lone molecule takes the layer's form within 100 s at 100 Pa, and then can't return to the gas within a second. A form that loses an H to a metal, or an acidic one to a bare metallic nitride's N or a metal's adsorbed O (whose hop to the metal is assumed), stays instead unless it's over 0.2 eV uphill in free energy, with that H adsorbed or gone as H₂ at 0.1 Pa, and always where we lack the H's energy. The layer is then taken to be complete, unless heat removes one of its molecules, or takes one over the top of a scission on a metal (other than a β hydrogen's), within a second, which may only thin it, and the precursor then has no rate. Nor has it where a form that wouldn't last crosses such a top, or loses one of two fragments other than H, sooner than it returns to the gas. Otherwise, where no form stays the surface is taken to be clean, though a few molecules may still break there, and where only another form does, whose layer wasn't calculated, the precursor has no rate. A layer is full by our own cut-off on what a further molecule gains, and a missing molecule's site is as it was before the inhibitor came. Further bonds, cross-links and reactions of a molecule's leftover ligands are left out, and only a few sorts of loss were searched. A form that has given off a by-product is assumed not to return, though on a hydroxylated oxide it might, by taking a neighbouring OH's proton.", "the_inhibitor's_fate": {"Mo(110)": {"note": "These leave out its decomposition, which has no calculated rate.", "r²SCAN+rVV10": ["stays unless it decomposes", "stays unless it decomposes", "stays unless it decomposes"], "rev-vdW-DF2": ["stays unless it decomposes", "stays unless it decomposes", "stays unless it decomposes"], "optB88-vdW": ["stays unless it decomposes", "stays unless it decomposes", "stays unless it decomposes"]}, "TiO₂": {"r²SCAN+rVV10": ["has no known fate (its layer's energies and a lone molecule's disagree)", "has no known fate (its layer's energies and a lone molecule's disagree)", "doesn't stay but may change the face"], "rev-vdW-DF2": ["has no known fate (its layer's energies and a lone molecule's disagree)", "has no known fate (its layer's energies and a lone molecule's disagree)", "doesn't stay but may change the face"], "optB88-vdW": ["has no known fate (its layer's energies and a lone molecule's disagree)", "doesn't stay by the paths that were found", "doesn't stay but may change the face"], "HSE06-D3(BJ)": ["stays", "has no known fate (its layer's energies and a lone molecule's disagree)", "doesn't stay but may change the face"], "ωB97M-V": ["doesn't stay by the paths that were found", "doesn't stay by the paths that were found", "doesn't stay but may change the face"]}}, "log10_of_the_precursor's_uptake_on_Mo(110)_over_that_on_TiO₂": {"without the inhibitor": {"r²SCAN+rVV10": [0.0, 0.0, 0.1], "rev-vdW-DF2": [0.0, 0.4, 1.1], "optB88-vdW": [0.0, 0.0, 0.3], "spread": [0.0, 0.4, 1.0]}}, "at_400_C": {"the inhibitor": "By r²SCAN+rVV10, on Mo(110) the inhibitor stays unless it decomposes, and on TiO₂ it has no known fate (its layer's energies and a lone molecule's disagree). On Mo(110) one more molecule would still lower the free energy, by about 0.5 eV, so a real layer may be denser, and may block better. On Mo(110) no rate is given for the layer's loss by heat. By optB88-vdW and ωB97M-V, on TiO₂ it doesn't stay by the paths that were found. The film's own surface is like Mo(110), so in this model further doses of the inhibitor would fare on the film as they do there.", "without the inhibitor": "By r²SCAN+rVV10, on Mo(110) the precursor binds by 5.1 eV and stays, and is assumed to be taken up at every collision, which is an upper limit, as any barrier on its way in is left out. On Mo(110) its bound state already has a bond far longer than in the gas, and so is partly reacted. On TiO₂ the precursor is taken up by reacting (O–H* + MoO₂Cl₂ → O–MoO₂Cl* + HCl), at about 10^4 s⁻¹. On TiO₂ part of that reaction's way has no calculated top, so the rate may be too high. Its calculated uptake is within tenfold on the two by all 3 methods. It's over 1 s⁻¹ on both by all 3 methods."}}}